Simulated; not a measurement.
{"formula": "BaS3", "space_group": "P2_12_12", "property": "electronic permittivity and Born charges", "method": {"name": "HSE06 perturbation theory, with the ions held, on the structure from r²SCAN+rVV10", "program": "dft", "known_error": "In our tests of HSE06 on 19 crystals without moments, the electronic permittivity was typically 2% from the measured one, and at worst 35% too low."}, "notes": ["The indices and the reflectance, at normal incidence, hold well below the gap and above the vibrations, and the polarisability is by Clausius and Mossotti's relation. A single permittivity is a mean over directions, and the single index and the reflectance follow from the mean electronic permittivity. The principal indices are listed lowest first, and the birefringence is their spread.", "Tensors have x along a and y in the plane of a and b, and a Born tensor is that of the atom at its site's listed position, with a row for each direction of the field. An element's sites are numbered in the structure's order.", "The structure's stability wasn't tested in HSE06.", "The remaining notes are on the crystal's structure and ground state.", "A real form can lie above another if it is made at high pressure or temperature. DFT can also misrank two forms, as r²SCAN puts rutile above anatase, and hcp Co above bcc.", "The gap in r²SCAN+rVV10 is typically 20 to 30% too narrow, by our tests."], "caution": "Some of these results are doubtful; see the notes after them.", "structure": {"cell": {"a": 8.424, "b": 9.987, "c": 5.043}, "sites": [["Ba", "2a", 0, 0, 0.0142], ["Ba", "2b", 0, 0.5, 0.9727], ["S", "4c", 0.1861, 0.2092, 0.5925], ["S", "4c", 0.2447, 0.0076, 0.5308], ["S", "4c", 0.2499, 0.2491, 0.9857]], "relaxed_in": "r²SCAN+rVV10", "starting_structure": "a calculated one from the Materials Project"}, "values": {"electronic_permittivity": 5.05, "refractive_index": 2.25, "principal_refractive_indices": [1.98, 2.368, 2.37], "birefringence": 0.39, "reflectance_below_the_gap": 0.148, "electronic_polarisability_Å3_per_formula_unit": 14.5, "electronic_permittivity_tensor": [[3.92, 0, 0], [0, 5.61, 0], [0, 0, 5.62]], "born_charges_e": [{"site": "Ba1", "mean": 2.78, "tensor": [[2.96, 0.33, 0], [0.18, 2.61, 0], [0, 0, 2.76]]}, {"site": "Ba2", "mean": 2.8, "tensor": [[3.08, -0.06, 0], [0.04, 2.78, 0], [0, 0, 2.55]]}, {"site": "S1", "mean": -0.24, "tensor": [[-0.35, -0.03, 0.1], [0.08, -0.44, 0.41], [0.17, 0.26, 0.08]]}, {"site": "S2", "mean": -1.28, "tensor": [[-1.38, -0.11, 0], [0.1, -0.6, 0.06], [0.08, -0.03, -1.85]]}, {"site": "S3", "mean": -1.28, "tensor": [[-1.29, 0.06, 0.02], [-0.06, -1.65, -0.32], [-0.22, 0.16, -0.88]]}]}, "ground_state": {"method": "r²SCAN+rVV10", "program": "dft", "energy_above_hull_meV_per_atom": 59, "magnetic_order": "none"}, "notes_on_the_results": {"notes": ["Where the gap without exact exchange is narrow or closed, as it is here, HSE06's electronic permittivity can be far off.", "The remaining notes are on the crystal's structure and ground state.", "The crystal lies 59 meV per atom above another structure of this formula, one from the Materials Project in space group P-42_1m."]}, "run_times": {"this_property": ["HSE06 single point (16 atoms, 24 k-points): 25 s on 16 vCPUs (AMD EPYC).", "HSE06 DFPT permittivity and Born charges with their ground state (16 atoms, 24 k-points, further k-points of its own for the field's response): 79 s on 32 vCPUs (AMD EPYC).", "Together these used 49 vCPU-minutes."]}}